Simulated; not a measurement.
{"formula": "KLaSi(CN2)4", "space_group": "P2_12_12", "property": "band gap under pressure", "method": {"name": "r²SCAN, from cells of slightly less and more volume with the shape and atoms relaxed, at 0 K", "program": "dft", "known_error": "In our tests of r²SCAN on nine mostly stiff crystals without moments, the gap's dE/d ln V was on average 1.0 eV from the measured one and its dE/dP 7 meV per GPa, though a soft crystal's error per GPa can be many times that."}, "notes": ["The remaining notes are on the crystal's structure and ground state.", "The gap in r²SCAN is typically 20 to 30% too narrow, by our tests."], "caution": "Some of these results are doubtful; see the notes after them.", "values": {"gap_slope_with_pressure_meV_per_GPa": 90.5, "gap_slope_with_log_volume_eV": -3.2, "least_direct_gap_slope_with_log_volume_eV": null, "hydrostatic_bulk_modulus_GPa": 35.3}, "structure": {"cell": {"a": 7.581, "b": 9.511, "c": 6.901}, "sites": [["K", "2a", 0, 0, 0.0812], ["La", "2b", 0, 0.5, 0.7409], ["Si", "2b", 0, 0.5, 0.2473], ["C", "4c", 0.1709, 0.2707, 0.3643], ["C", "4c", 0.2141, 0.7, 0.1258], ["N", "4c", 0.0999, 0.3873, 0.4059], ["N", "4c", 0.1365, 0.5858, 0.0873], ["N", "4c", 0.2106, 0.3073, 0.8462], ["N", "4c", 0.2364, 0.1604, 0.3291]], "relaxed_in": "r²SCAN", "starting_structure": "a calculated one from the Materials Project"}, "ground_state": {"method": "r²SCAN", "program": "dft", "energy_above_hull_meV_per_atom": 27, "band_gap_eV": 4.29, "magnetic_order": "none"}, "notes_on_the_results": {"notes": ["With 2% less and more volume (steps of 0.02 in ln V), and the shape and atoms relaxed, the pressure changes by +0.74 and −0.67 GPa, which is a bulk modulus of 35.3 GPa. Each 1% of volume changes a by 0.89%, b by −0.26% and c by 0.37%.", "The r²SCAN gap changes by +60 meV when squeezed and by −68 meV when stretched, so dE/d ln V is −3.20 eV and dE/dP is 90.5 meV per GPa.", "The least direct gap changes by +55 meV when squeezed and by −65 meV when stretched. Those make no single slope. The squeezed side alone gives a dE/d ln V of −2.75 eV and the stretched side −3.26, and neither counts as a result."]}, "run_times": {"this_property": ["r²SCAN relaxation in a fixed cell, 6 runs (30 atoms, 72 k-points): from 24 s (3 steps) to 53 s (6 steps) on 16 vCPUs (AMD EPYC), summing to 3.9 min.", "r²SCAN single point with band energies, 3 runs (30 atoms, 24 k-points, bands at 34 k-points): 18 to 19 s each on 16 vCPUs (AMD EPYC), summing to 55 s.", "Together these used 77 vCPU-minutes."]}}